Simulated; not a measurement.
{"formula": "K2AcReN4", "space_group": "I-4", "property": "refractive index and optical absorption", "method": {"name": "r²SCAN by independent particles, moved to HSE06's gap, without excitons, local fields, phonons or spin–orbit coupling", "program": "dft", "known_error": "In our tests on 54 crystals with direct gaps over 1.2 eV, it missed the refractive index measured below the gap by 3% on average, while Abbe numbers were about a quarter too high, and absorption near the edge was often only half the measured."}, "notes": ["If p, d or f levels of Re form a band edge, spin–orbit coupling mixes them, which can brighten a weak or forbidden transition, though not one that parity forbids, and can shrink the spread between polarisations.", "The onsets share the error of HSE06's gap. In our tests on 150 semiconductors to which it gave 1 to 4 eV, HSE06 missed the measured gap by 0.3 eV on average, and was up to about 1 eV too narrow in ionic ones.", "The remaining notes are on the crystal's structure and ground state.", "The gap in r²SCAN is typically 20 to 30% too narrow, by our tests."], "caution": "Some of these results are doubtful; see the notes after them.", "values": {"refractive_index_at_long_wavelengths": 2.21, "electronic_permittivity": 4.89, "refractive_index_at_589_nm": 2.35, "refractive_index_at_589_nm_by_polarisation": {"across c": 2.37, "along c": 2.29}, "birefringence_at_long_wavelengths": 0.059, "birefringence_at_589_nm": 0.081, "abbe_number": 11, "onset_of_direct_absorption_at_1_per_μm_eV": 3.03, "onset_above_band_gap_eV": 0.27, "onset_of_direct_absorption_at_10_per_μm_eV": 3.3, "direct_absorption_at_589_nm_per_μm": 0, "efficiency_of_an_ideal_solar_cell_0.5_μm_thick_by_direct_absorption_percent": 4.4}, "structure": {"cell": {"a": 6.264, "c": 8.496}, "sites": [["K", "2a", 0, 0, 0], ["K", "2c", 0, 0.5, 0.25], ["Ac", "2b", 0, 0, 0.5], ["Re", "2d", 0, 0.5, 0.75], ["N", "8g", 0.1538, 0.3122, 0.6323]], "relaxed_in": "r²SCAN", "starting_structure": "a calculated one from the Alexandria database"}, "ground_state": {"method": "r²SCAN", "program": "dft", "energy_above_hull_meV_per_atom": 26, "magnetic_order": "none"}, "notes_on_the_results": {"notes": ["Every transition is moved up by 0.64 eV, which makes the least direct gap 2.85 eV, as in HSE06. The band gap in HSE06 is 2.76 eV, and without phonons nothing is absorbed between the two.", "The transition across r²SCAN's least direct gap, at Γ, is weak: its Kane energy 2|p|²/m is 0.24 eV, as a mean over polarisations (0.36 across c and 0.00 along c). That is summed over the 2 transitions within about 0.03 eV of the lowest. The first transition at that point whose mean Kane energy is 1 eV or more lies 1.21 eV higher.", "Some polarisation reaches 1 per μm at 2.96 eV, and at 3.28 eV all of them do, a spread of 0.32 eV. By axis, it is first reached at 2.96 eV across c and 3.28 eV along c.", "Up to 10 eV, the mean ε₂, smoothed by 0.1 eV, has peaks of 5.3 at 4.2 eV, 5.7 at 5.3 eV and 6.2 at 7.7 eV.", "Sunlight (AM1.5G) offers 3.4 mA/cm² above the band gap of 2.76 eV, of which a film 500 nm thick on a mirror, with no reflection at its front, absorbs 2.0 by direct transitions. With only the radiative loss of a perfect absorber with that gap, a film's efficiency would be 4.4%.", "Spin–orbit coupling, which is left out, narrows the least direct gap by 0.17 eV, and may move the onsets by as much. The Abbe number would be lower, with the edge so near to blue light."]}, "run_times": {"this_property": ["HSE06 single point with band energies (8 atoms, 4×4×4 k-mesh, bands at 1 k-point): 21 s on 16 vCPUs (Intel Xeon).", "r²SCAN single point with independent-particle optics, 2 runs (8 atoms, 5×5×5 k-mesh): 18 s (1 k-point for the optics, 31 empty bands) and 3.9 min (50 empty bands, k·p interpolation between the k-points) on 4 vCPUs (Intel Xeon).", "Together these used 22 vCPU-minutes."]}}